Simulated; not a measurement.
{"formula": "Ba2YFeO5", "space_group": "Cmc2_1", "property": "magnetic ordering temperature, exchange couplings and magnons", "method": {"name": "r²SCAN linear response, with a classical Monte Carlo", "program": "The DFT code and UppASD 6.0.2"}, "notes": ["The spins are turned slightly, with all the electrons free to relax, and the energy is mapped on E = −Σ J e·e over pairs of unit vectors, so a positive J favours parallel spins.", "The magnons are from linear spin-wave theory without anisotropy.", "The response leaves out the U with which the crystal was relaxed.", "The Curie–Weiss temperature is much rougher than an ordering temperature, and can have the wrong sign where couplings compete.", "A coupling's neighbours are the number of such pairs that an atom of its first site has, on average.", "With the same couplings, quantum spins S would have mean-field and Curie–Weiss temperatures (S + 1)/S times as large as these classical ones.", "An element's sites are numbered as they come in the structure.", "The remaining notes are on the crystal's structure and ground state.", "In our tests on oxides, the gap in r²SCAN with a U missed measured ones by 0.5 eV on average, and was about as often too wide as too narrow.", "r²SCAN+U can choose the wrong magnetic order, or give one to a crystal that really has none."], "caution": "Some of these results are doubtful; see the notes after them.", "structure": {"cell": {"a": 3.527, "b": 14.986, "c": 11.297}, "sites": [["Ba", "4a", 0, 0.1068, 0], ["Ba", "4a", 0, 0.1372, 0.3504], ["Y", "4a", 0, 0.2043, 0.6448], ["Fe", "4a", 0, 0.4525, 0.2395], ["O", "4a", 0, 0.0407, 0.6681], ["O", "4a", 0, 0.2895, 0.0196], ["O", "4a", 0, 0.327, 0.277], ["O", "4a", 0, 0.3463, 0.6701], ["O", "4a", 0, 0.4956, 0.8864]], "relaxed_in": "r²SCAN+U (U = 2.5 eV on Fe)", "starting_structure": "a calculated one from the Alexandria database"}, "values": {"neel_temperature_K": null, "mean_field_temperature_K": 477, "curie_weiss_temperature_K": -468, "model_keeps_the_order": true, "magnon_bandwidth_meV": 51, "fastest_magnon_speed_km_per_s": 27, "slowest_magnon_speed_km_per_s": 0.25, "mean_spins_with_what_they_induce_μB": {"Fe": 4.88}, "chief_couplings": [{"pair": "Fe–Fe", "distance_Å": 3.53, "neighbours": 2, "spins": "opposed", "J_meV": -60.3}, {"pair": "Fe–Fe", "distance_Å": 5.83, "neighbours": 2, "spins": "parallel", "J_meV": 0.29}, {"pair": "Fe–Fe", "distance_Å": 6.81, "neighbours": 4, "spins": "opposed", "J_meV": -0.32}, {"pair": "Fe–Fe", "distance_Å": 7.7, "neighbours": 4, "spins": "half opposed", "J_meV": -0.12}]}, "ground_state": {"method": "r²SCAN+U", "program": "dft", "energy_above_hull_meV_per_atom": 74, "magnetic_order": "antiferromagnetic"}, "notes_on_the_results": {"notes": ["In this calculation it is an insulator. The moments on O3 (0.23 μB) and O5 (0.30 μB) count as induced, and not as spins. Induced moments are by Hirshfeld's partitioning.", "All of one atom's couplings add up to: Fe +123 meV. In such a sum each counts as positive where it favours this order. The model fades them out between 7 and 14 Å, and each sum is of the faded ones, though the chief couplings are given whole. In the model, parallel spins lie 122 meV per spin above this order, with the structure held.", "This order isn't quite stable in the model, but cooling it in UppASD finds nothing that is lower by a thousandth of its energy.", "In a classical Monte Carlo (UppASD) it orders at 60 K, against 477 K in mean field. Its couplings of over a twentieth of the strongest join the spins only into chains. The Monte Carlo's figure then rests on what little holds the order together, and on the shape of the sample that was simulated, so it isn't given as a value. Whether and where the real crystal orders would also depend on quantum fluctuations and on the anisotropy, which is left out.", "The response is on a k-mesh of 32 points, with a smearing of 0.05 eV.", "For Cr, Mn, Fe and Ni, r²SCAN's couplings are usually too strong (judging by Alaei et al., arXiv:2504.15764). Classical spins order too low, which partly hides that in the temperature.", "The remaining notes are on the crystal's structure and ground state.", "The crystal lies 74 meV per atom above another structure of this formula, one from the Materials Project in space group P2_1/c."]}, "run_times": {"this_property": ["r²SCAN single point (36 atoms, 36 k-points, spin-polarised, light settings): 61 s on 16 vCPUs (Intel Xeon).", "r²SCAN single point with exchange couplings (36 atoms, 32 k-points, spin-polarised): 7.8 min on 16 vCPUs (Intel Xeon).", "UppASD, classical Heisenberg Monte Carlo temperature scan with the model's ground state and spin waves (4 spins and 148 couplings per cell, supercells of some thousands of spins): 85 s on 2 vCPUs (AMD EPYC).", "Together these used 2.4 vCPU-hours."]}}